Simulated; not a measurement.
{"formula": "Hf2N2S", "space_group": "Immm", "property": "point defect", "of": {"defect": "Al on Hf's site"}, "method": {"name": "DD-RSH-CAM supercell at one k-point, with the atoms held where r²SCAN left them after a search in PBEsol, and corrected for its size", "program": "VASP 6.6.1, with our DFT code for the band gap and the permittivities, and pydefect 0.10.1 for the correction", "known_error": "Four deep acceptors' levels were 0.4 to 1.2 eV deeper than measured."}, "notes": ["Charges from +3 to −1 were calculated, in a supercell of 60 atoms whose images lie 10.7 Å apart. There, at one mean-value k-point, away from Γ, VASP relaxed 17 defect structures with PBEsol, and then, with r²SCAN, the best at each charge that the defect held. A relaxation stops, often at its first step in the second functional, once it is predicted to gain under 4 meV more in the first or 8 meV in the second, and that gain is counted. One that runs out of steps may have up to 50 meV left. The size correction (after Kumagai and Oba) uses a static permittivity of 11 to 45 by axis.", "VASP then ran DD-RSH-CAM on four of the defect's structures and on the perfect cell, with the atoms held. Those are the states that were stable in r²SCAN or might become so, and the hybrid hasn't tested any other charge. The valence-band top is the perfect cell's highest level, moved by r²SCAN's step from its k-point to the true top, and the gap of 3.5 eV is DD-RSH-CAM's by our DFT code. These values leave out spin–orbit coupling, which hardly changes the ground state's gap. DD-RSH-CAM's share of exact exchange falls from 100% at short range to 14% at long range, which is the inverse of the crystal's electronic permittivity, and is half way between at 0.4 Å. Where a band edge is made of d levels whose shell isn't full, DD-RSH-CAM's gap can be far too wide: by 1 to 3 eV in the monoxides from MnO to NiO (Liu et al., 2020, J. Phys.: Condens. Matter 32, 015502). In our tests it is 0.7 eV too wide in TiO₂, whose shell is empty, and in LiCoO₂, whose cobalt has no moment, it is 6.5 eV where HSE06 gives 4.2.", "This Al has no valence electron left to give once the defect's charge is −1, so at +3 the further holes are on the host's atoms. Only the nearest neighbours are listed, so longer bonds may be left out.", "The remaining notes are on the crystal's structure and ground state.", "A real form can lie above another if it is made at high pressure or temperature. DFT can also misrank two forms, as r²SCAN puts rutile above anatase, and hcp Co above bcc.", "The gap in r²SCAN is typically 20 to 30% too narrow, by our tests."], "caution": "Some of these results are doubtful; see the notes after them.", "structure": {"cell": {"a": 3.504, "b": 4.13, "c": 11.454}, "sites": [["Hf", "4i", 0, 0, 0.174], ["N", "4j", 0.5, 0, 0.2786], ["S", "2b", 0, 0.5, 0.5]], "relaxed_in": "r²SCAN", "starting_structure": "a calculated one from the Materials Project"}, "values": {"host_band_gap_eV": 3.52, "stable_charges": [3, 2, -1], "transition_levels": [{"charges": "+3/+2", "above_valence_band_eV": 0.54, "below_conduction_band_eV": 2.99}, {"charges": "+2/-1", "above_valence_band_eV": 0.6, "below_conduction_band_eV": 2.93}]}, "ground_state": {"method": "r²SCAN", "program": "our DFT code", "energy_above_hull_meV_per_atom": 44, "magnetic_order": "none"}, "notes_on_the_results": {"notes": ["As the Fermi level rises through the gap, the defect's charge goes from +3 to +2, then −1. (+3/+2) lies 0.54 eV above the valence-band top and 2.99 eV below the conduction-band bottom. (+2/−1) lies 0.60 eV above the valence-band top and 2.93 eV below the conduction-band bottom. It takes more than one electron at once (negative U), and there the charge +1 lies 0.79 eV higher and 0 lies 0.58 eV higher by a hydrogen-like estimate.", "Counting from the valence-band top, the study from r²SCAN's energies, in HSE06's gap of 3.2 eV, has (+3/−1) at 0.24 eV. That puts (+3/−1) 2.96 eV below HSE06's conduction-band bottom.", "At a charge of −1, it has 4 N at 1.95 to 2.02 Å, where Hf had 4 N at 2.13 Å and 2 S at 2.65 Å (of which 2 S are now 2.95 Å away), and lies 0.4 Å off the site. At a charge of +2, with one unpaired electron and 77% of the atoms' spin on two N, it has 3 N at 1.85 to 1.94 Å and 2 S at 2.29 to 2.84 Å, where Hf had 4 N at 2.13 Å and 2 S at 2.65 Å (of which 1 N is now 2.58 Å away), and lies 0.5 Å off the site, and one N atom has moved 1.4 Å off its site, and two N have formed a bond of 1.40 Å. At a charge of +3, it has 3 N at 1.85 to 1.97 Å and 2 S at 2.27 to 2.67 Å, where Hf had 4 N at 2.13 Å and 2 S at 2.65 Å (of which 1 N is now 2.67 Å away), and lies 0.6 Å off the site, and one N atom has moved 1.5 Å off its site, and two N have formed a bond of 1.30 Å.", "At a charge of +3, DD-RSH-CAM leaves a force of 2.8 eV/Å, net of any in the perfect cell, on an atom, so that state might gain up to some tenths of an eV by relaxing.", "The remaining notes are on the crystal's structure and ground state.", "The crystal lies 44 meV per atom above another structure of this formula, one built by analogy with a form of Zr₂N₂S, in space group P6_3/mmc."]}, "run_times": {"this_property": ["Our DFT code, r²SCAN DFPT permittivity and Born charges with their ground state (5 atoms, 200 k-points, further k-points of its own for the field's response): 62 s on 4 vCPUs (AMD EPYC).", "Our DFT code, RPA@r²SCAN dielectric matrix at one q-point with its ground state (5 atoms, 9 k-points, 744 empty bands, 150 eV screening cutoff): 10 s on 4 vCPUs (AMD EPYC).", "Our DFT code, DD-RSH-CAM single point (5 atoms, 144 k-points): 21 s on 16 vCPUs (AMD EPYC).", "Our DFT code, DD-RSH-CAM's screened stand-in single point with band energies (5 atoms, 144 k-points, bands at 3 k-points): 43 s on 16 vCPUs (AMD EPYC).", "Our DFT code, r²SCAN single point (5 atoms, 144 k-points): 6 s on 4 vCPUs (AMD EPYC).", "Our DFT code, HSE06 single point with band energies (5 atoms, 144 k-points, bands at 3 k-points): 44 s on 16 vCPUs (AMD EPYC).", "Our DFT code, r²SCAN single point with band energies (5 atoms, 243 k-points, bands at 4 k-points): 6 s on 4 vCPUs (AMD EPYC).", "Our DFT code, r²SCAN DFPT Γ-point phonons, permittivity and Born charges with their ground state (5 atoms, 200 k-points, further k-points of its own for the field's response): 25 s on 16 vCPUs (AMD EPYC).", "pydefect, finite-size charge corrections, 27 runs: 2 to 6 s each on 4 vCPUs, summing to 69 s.", "Its runs, timed or not, include those on the perfect crystal, and the semilocal search for the defect's structures."]}}